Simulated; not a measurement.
{"formula": "C7H5ClN2O2", "space_group": "P-1", "property": "relaxed structure and formation energy", "method": {"name": "r²SCAN+rVV10", "program": "dft", "known_error": "On molecular and organic crystals with hydrogen in our tests, none with a Hubbard U, it put 14 formation energies 0.1 eV per atom below their measured enthalpies, and made volumes 5% too small, on average. Its competing phases and elements may have used any of our builds. Put on one zero, their energies agreed within 0.13 meV per atom in nine of ten, but about one magnetic run in fifty ended in another state."}, "notes": ["The hull is built from a list of measured and predicted phases of these elements, in the same method. Most of those were relaxed by a learned potential and then loosely by DFT, which in a few left the potential's cell as it was.", "The formation energy leaves out zero-point energy, which matters with so much hydrogen, and in our tests those of compounds rich in N–H bonds lay 0.06 to 0.19 eV per atom below their measured enthalpies.", "The cohesive energy is relative to free atoms, and not to free molecules.", "An organic compound can lie far above the hull and still keep, since its bonds change only over high barriers.", "The groups are judged by their atoms' distances, and leave out bonds to metals.", "A label such as C1 counts that element's sites, in the structure's order.", "The formation energy is relative to graphite, H₂ molecules, O₂ molecules, N₂ molecules and Cl₂ molecules.", "Our list of phases has no other structure of this formula, so none was compared.", "In a crystal of molecules, the gap in r²SCAN+rVV10 was typically 35 to 45% narrower than by G₀W₀ in our tests."], "structure": {"cell": {"a": 5.961, "b": 7.75, "c": 9.119, "alpha": 68.99, "beta": 73.66, "gamma": 86.26}, "sites": [["C", "2i", 0.088, 0.2248, 0.4144], ["C", "2i", 0.0854, 0.7364, 0.3459], ["C", "2i", 0.1057, 0.1869, 0.5735], ["C", "2i", 0.1181, 0.6747, 0.5974], ["C", "2i", 0.1393, 0.7369, 0.1859], ["C", "2i", 0.2356, 0.227, 0.1432], ["C", "2i", 0.2353, 0.5989, 0.7232], ["H", "2i", 0.0775, 0.1687, 0.1382], ["H", "2i", 0.1631, 0.623, 0.8384], ["H", "2i", 0.2406, 0.378, 0.0903], ["H", "2i", 0.3668, 0.5869, 0.4204], ["H", "2i", 0.3903, 0.1754, 0.0778], ["O", "2i", 0.2486, 0.1688, 0.3086], ["O", "2i", 0.4137, 0.5102, 0.7041], ["N", "2i", 0.1775, 0.7365, 0.0542], ["N", "2i", 0.2154, 0.653, 0.4499], ["Cl", "2i", 0.3195, 0.0697, 0.6533]], "relaxed_in": "r²SCAN+rVV10", "before_relaxation": {"source": "a measured one from the Crystallography Open Database", "space_group": "P-1", "cell": {"a": 6.037, "b": 8.101, "c": 9.222, "alpha": 70.62, "beta": 74.48, "gamma": 85.61}, "sites": [["C", "2i", 0.0804, 0.2241, 0.4195], ["C", "2i", 0.0806, 0.7321, 0.3474], ["C", "2i", 0.1017, 0.1907, 0.5738], ["C", "2i", 0.1205, 0.6779, 0.5923], ["C", "2i", 0.1333, 0.7296, 0.1881], ["C", "2i", 0.2379, 0.2265, 0.1531], ["C", "2i", 0.2413, 0.6071, 0.7146], ["H", "2i", 0.1029, 0.1848, 0.1392], ["H", "2i", 0.1852, 0.6289, 0.8107], ["H", "2i", 0.2395, 0.3521, 0.1171], ["H", "2i", 0.326, 0.598, 0.426], ["H", "2i", 0.3724, 0.1855, 0.0924], ["O", "2i", 0.2362, 0.1633, 0.3158], ["O", "2i", 0.4138, 0.5201, 0.697], ["N", "2i", 0.1695, 0.7275, 0.0619], ["N", "2i", 0.2117, 0.6525, 0.4483], ["Cl", "2i", 0.3157, 0.0756, 0.6516]]}}, "values": {"formation_energy_eV_per_atom": -0.144, "energy_above_hull_meV_per_atom": 395, "cohesive_energy_eV_per_atom": 4.98, "band_gap_eV": 2.24, "gap_is_direct": false, "least_direct_gap_eV": 2.49, "density_g_per_cm3": 1.63, "volume_Å3_per_atom": 11.09, "magnetic_order": "none", "covalent_groups_of_non_metals_per_formula_unit": {"C7H5ClN2O2": 1}, "dimensions_of_bonding": 0, "is_polar": false, "nearest_neighbours_Å": {"H–N": 1.02, "C–H": 1.09, "C–N": 1.16, "C–O": 1.23, "C–C": 1.39, "C–Cl": 1.7}, "neighbours": {"C1": "1 O at 1.33 Å and 2 C at 1.41 and 1.42 Å", "C2 and C4": "1 N at 1.35 to 1.37 Å and 2 C at 1.39 to 1.44 Å", "C3": "2 C at 1.39 and 1.41 Å (107° apart) and 1 Cl at 1.70 Å", "C5": "1 N at 1.16 Å and 1 C at 1.40 Å (N–C–C 178°)", "C6": "3 H at 1.09 Å and 1 O at 1.43 Å", "C7": "1 H at 1.09 Å, 1 O at 1.23 Å and 1 C at 1.44 Å (O–C–C 122°)", "H1, H2, H3 and H5": "1 C at 1.09 Å", "H4": "1 N at 1.02 Å, facing 1 O at 1.79 Å (N–H···O 156°)", "O1": "2 C at 1.33 and 1.43 Å (119° apart)", "O2": "1 C at 1.23 Å", "N1": "1 C at 1.16 Å", "N2": "1 H at 1.02 Å and 2 C at 1.35 and 1.37 Å (C–N–C 110°)", "Cl": "1 C at 1.70 Å"}, "lowest_mixture_of_other_formulas": [{"formula": "NH4Cl", "space_group": "P-43m", "share_of_atoms": 0.353, "formation_energy_eV_per_atom": -0.706, "structure_is_from": "the Materials Project"}, {"formula": "C", "share_of_atoms": 0.324}, {"formula": "C3H3O3N3", "space_group": "C2/c", "share_of_atoms": 0.235, "formation_energy_eV_per_atom": -0.711, "structure_is_from": "the Materials Project"}, {"formula": "CO2", "space_group": "Pa-3", "share_of_atoms": 0.088, "formation_energy_eV_per_atom": -1.384, "structure_is_from": "the Materials Project"}], "energy_above_that_mixture_meV_per_atom": 395}, "measured": ["Measured at 298 K: a = 6.037 Å, b = 8.101 Å, c = 9.222 Å, α = 70.62°, β = 74.48° and γ = 85.61° (Chem.Commun., 2015; COD 7117532). The relaxed volume is 8.0% smaller. In the measured cell, the relaxed fractional coordinates put every atom but H within 0.10 Å of its measured place, and every H within 0.27 Å. A measured place of H is often rough, above all where it was found with X-rays, which hardly see H and put it too near the atom that it is bonded to. One C atom's nearest N in the measured crystal lies at 1.13 Å, and in the relaxed one those two lie 1.16 Å apart. Either the calculation or the measurement may be at fault, since published coordinates are often much less sure than the cell.", "Measured: volume 12.06 Å³/atom (298 K, diffraction)."], "notes_on_the_results": {"notes": ["DFT reaches this structure both by itself and after a learned potential has taken the relaxation's first steps. No distortion of lower symmetry was looked for, except any that an order of spins or orbitals brings, so the crystal may be unstable against one.", "Its volume ends 8% smaller than in the measured structure from which it began. The calculation leaves out thermal and zero-point expansion.", "The strongest bonds, judged by their lengths, form separate C₇H₅O₂N₂Cl groups, and the shortest contact between those is H–O at 1.79 Å. Between atoms other than H it is O–N at 2.76 Å.", "No moments survive from a start with parallel spins.", "The band gap is indirect, from the zone-boundary point k = (0, 0, 0.5) to the zone-boundary point k = (0.5, 0, 0.5). The least direct gap lies at a point near k = (−0.09, 0.05, 0.44). Here k is in the reciprocal axes of the conventional cell."]}, "run_times": {"relaxation_and_ground_state": ["The learned potential PET-MAD, first guess at the structure, which DFT may not use (34 atoms): 19 s on 4 vCPUs (Intel Xeon).", "r²SCAN+rVV10 single point, 2 runs (34 atoms, 36 k-points, spin-polarised): 11 to 15 s each on 16 vCPUs (AMD EPYC).", "r²SCAN+rVV10 relaxation, 5 runs (34 atoms): from 5 s (36 k-points, 2 steps) to 24 s (36 k-points, 16 steps) on 16 vCPUs (AMD EPYC), summing to 72 s.", "r²SCAN+rVV10 single point with band energies, 3 runs (34 atoms, 36 k-points): from 10 s (bands at 30 k-points) to 13 s (bands at 117 k-points) on 16 vCPUs (AMD EPYC), summing to 35 s.", "Together these used 37 vCPU-minutes."]}}